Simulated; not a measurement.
{"formula": "HfO2", "space_group": "Pca2_1", "property": "point defect", "of": {"defect": "interstitial Ru"}, "method": {"name": "HSE06 supercell at one k-point, with the atoms relaxed from where r²SCAN left them after a search in PBEsol, and corrected for its size, with r²SCAN's changes of energy in a larger supercell of 192 atoms", "program": "VASP 6.6.1, with our DFT code for the band gap and the permittivities, and pydefect 0.10.1 for the correction", "known_error": "Twelve levels of V to Ni in five semiconductors, none an oxide or halide, lay 0.2 eV too near the valence band on average and up to 0.75; those tests had no larger supercell, no relaxation in the hybrid and no 4d or 5d guest. This method failed a later check on impurities of many sorts, though it would have passed without the cases in Ge. It missed 11 of 52 measured levels, and we allowed at most a fifth. With each missed one put at a band edge, it was off by 17% of the gap on average, and a guess of mid-gap by 24%. That leaves out 54 more, which it hadn't settled or hadn't been run for. Of the 33 in hosts other than Ge it missed 2, and was off by 9%, against that guess's 24%."}, "notes": ["Charges from +4 to −2 were calculated, in a supercell of 96 atoms whose images lie 10.5 Å apart. There, at one mean-value k-point, away from Γ, VASP relaxed 35 defect structures with PBEsol, and then, with r²SCAN, the best at each charge that the defect held. A relaxation stops, often at its first step in the second functional, once it is predicted to gain under 4 meV more in the first or 8 meV in the second, and that gain is counted. One that runs out of steps may have up to 50 meV left. The size correction (after Kumagai and Oba) uses a static permittivity of 19 to 24 by axis.", "VASP then relaxed the perfect cell and seven of the defect's structures in HSE06, on the same lattice. The perfect cell's atoms moved by up to 0.01 Å, which gained 0.02 eV, and the defect's structures were given the same moves beforehand. The valence-band top is the perfect cell's highest level, moved by r²SCAN's step from its k-point to the true top, and the gap of 6.1 eV is HSE06's by our DFT code. These values leave out spin–orbit coupling, which narrows the ground state's gap by 0.05 eV.", "Where Ru has a partly filled d or f shell, its levels are less sure, since its starting structures and spins come from semilocal functionals, and a hybrid too can misplace such a shell.", "No charge more positive than +4 was calculated, though it may reach one, so a level may be missing. Each charge's spin was chosen at a k-point that splits degenerate levels, and in PBEsol unless another came close there, so a higher one may be the true one. Only its likeliest places were calculated, so a lower one may have been missed. Only the nearest neighbours are listed, so longer bonds may be left out.", "The remaining notes are on the crystal's structure and ground state.", "The gap in r²SCAN is typically 20 to 30% too narrow, by our tests."], "caution": "Some of these results are doubtful; see the notes after them.", "structure": {"cell": {"a": 5.247, "b": 5.031, "c": 5.06}, "sites": [["Hf", "4a", 0.0325, 0.233, 0], ["O", "4a", 0.133, 0.43, 0.3602], ["O", "4a", 0.2321, 0.9611, 0.7499]], "relaxed_in": "r²SCAN", "starting_structure": "a calculated one from the Materials Project"}, "values": {"host_band_gap_eV": 6.08, "stable_charges": [4, 3, 2, 0, -2], "further_charges_may_be_stable": true, "transition_levels": [{"charges": "+4/+3", "above_valence_band_eV": 0.74, "below_conduction_band_eV": 5.34}, {"charges": "+3/+2", "above_valence_band_eV": 1.67, "below_conduction_band_eV": 4.42}, {"charges": "+2/0", "above_valence_band_eV": 3.71, "below_conduction_band_eV": 2.37}, {"charges": "0/-2", "above_valence_band_eV": 4.85, "below_conduction_band_eV": 1.23}]}, "ground_state": {"method": "r²SCAN", "program": "our DFT code", "energy_above_hull_meV_per_atom": 20, "magnetic_order": "none"}, "notes_on_the_results": {"notes": ["With r²SCAN, VASP also relaxed the states that are stable or nearly so in a larger supercell, of 192 atoms whose images lie 14.3 Å apart, and corrected them likewise. That changed their energies by +0.65 eV at +4, +0.33 eV at +3, +0.16 eV at +2, −0.02 eV at +1, −0.06 eV at 0, −0.05 eV at −1 and −0.05 eV at −2. HSE06 wasn't run in that cell, and its energies at those charges are given the same changes. A still larger cell might move a level by up to as much again, either way.", "As the Fermi level rises through the gap, the defect's charge goes from +4 to +3, then +2, then 0, then −2. (+4/+3) lies 0.74 eV above the valence-band top and 5.34 eV below the conduction-band bottom. (+3/+2) lies 1.67 eV above the valence-band top and 4.42 eV below the conduction-band bottom. (+2/0) lies 3.71 eV above the valence-band top and 2.37 eV below the conduction-band bottom. It takes more than one electron at once, but there the charge +1 lies 0.04 eV higher, so near that a negative U isn't shown. (0/−2) lies 4.85 eV above the valence-band top and 1.23 eV below the conduction-band bottom. It takes more than one electron at once (negative U), and there the charge −1 lies 0.11 eV higher.", "Counting from the valence-band top, the study from r²SCAN's energies, in the same gap, has (+4/+3) at 0.96 eV; (+3/+2) at 1.76 eV; (+2/0) at 3.56 eV; (0/−2) at 4.68 eV.", "At a charge of +2, it has 6 O at 2.02 to 2.10 Å. At a charge of +3, with one unpaired electron and 77% of the atoms' spin on one Ru, it has 6 O at 1.95 to 2.06 Å. At a charge of 0, it has 5 O at 2.02 to 2.26 Å. At a charge of +4, with two unpaired electrons and 75% of the atoms' spin on one Ru, it has 6 O at 1.91 to 2.01 Å, and 3 O atoms have moved 0.6 to 0.8 Å off their sites. At a charge of −2, it has 4 O at 2.00 to 2.24 Å.", "The defect's own relaxation in HSE06 gained 0.04 eV at +4, 0.03 eV at +3, 0.04 eV at +2, 0.03 eV at +1, 0.03 eV at 0, 0.03 eV at −1 and 0.03 eV at −2.", "The following capture's numbers are only for information, and aren't settled, since one of its two states isn't counted as stable. At a charge of 0 the defect can capture a hole from the valence-band top, which frees 3.68 eV. The atoms then move, by 4.0 amu^½ Å in mass-weighted distance, and give 1.15 eV to phonons, so the emission peaks at 2.53 eV. Of that relaxation, 0.32 eV is the correction for the cell's size, mostly for the ions' polarisation beyond it. The motion and its forces are only those within the cell. By the forces that set off that motion, the phonons' mean energy is 55 meV, and so the Huang–Rhys factor is 21. That makes the band 0.59 eV wide at half its height in the cold, and 0.67 eV at 300 K. The two states' parabolas cross 1.4 eV up, which is the classical barrier to capture without light. Any error in HSE06's gap passes into these energies. This capture is at the level (+1/0), 3.68 eV above the valence-band top and 2.41 eV below the conduction-band bottom. That isn't among the levels above, since the state at a charge of +1 misses being stable by 0.04 eV where it comes nearest. In that state, with one unpaired electron and 71% of the atoms' spin on one Ru, it has 5 O at 2.01 to 2.21 Å.", "HSE06 often makes so wide a gap too narrow, by a few tenths of an eV or, in the widest, by over 2 eV, so levels may lie further from one edge or both than is given, and one just inside the true gap may be missed.", "The functionals r²SCAN and HSE06 agree that this defect can turn positive (a donor level) or negative (an acceptor level), and that it is stable at a charge of +4, +3, +2, 0 and −2. A level counts here however deep it is, and needn't dope the crystal. Further charges may be stable in each. Of the levels that can be compared, (+4/+3) differs most: r²SCAN and HSE06 put it 16% and 12% of the way up their gaps, and differ by 4% of the gap. These results aren't independent: the hybrid starts from r²SCAN's structures and spins and tries no other charge, and r²SCAN takes HSE06's band edges. The defect wasn't calculated in DD-RSH-CAM.", "Across a series of dopants between the atoms in this crystal, r²SCAN and HSE06 mostly agree on the trend of the levels that both give as values. Among 16 dopants, 75 pairs of those levels have the same charges and lie at least 5% of the gap apart in some functional, and both put 74 of these pairs in the same order. That leaves out any level that one of them doesn't settle, on which they may agree less. On whether a dopant can turn positive, negative, both or neither anywhere in the gap, they agree for 17 of the 17 whose stable charges both give. DD-RSH-CAM has too few of those levels to be compared.", "The remaining notes are on the crystal's structure and ground state.", "The crystal lies 20 meV per atom above another structure of this formula, a measured one (COD 1528988) in space group P2_1/c."]}, "run_times": {"this_property": ["Our DFT code, r²SCAN single point (12 atoms, 96 k-points): 13 s on 4 vCPUs (AMD EPYC).", "Our DFT code, HSE06 single point with band energies (12 atoms, 36 k-points, bands at 10 k-points): 60 s on 16 vCPUs (AMD EPYC).", "Our DFT code, r²SCAN single point with band energies (12 atoms, 128 k-points, bands at 4 k-points): 17 s on 4 vCPUs (AMD EPYC).", "Our DFT code, r²SCAN DFPT Γ-point phonons, permittivity and Born charges with their ground state (12 atoms, 96 k-points, further k-points of its own for the field's response): 32 s on 16 vCPUs (AMD EPYC).", "pydefect, finite-size charge corrections, 49 runs: 1 to 3 s each on 4 vCPUs (AMD EPYC), summing to 1.8 min.", "Its runs, timed or not, include those on the perfect crystal, and the semilocal search for the defect's structures."]}}